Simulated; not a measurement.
{"material": "amorphous Al₀.₉Sr₀.₁O₁.₄₅ on Si", "family": "amorphous insulators on silicon, germanium and other cubic channels", "design": {"channel": "Si", "host": "Al", "guest": "Sr", "share": 0.1, "nitrogen": 0}, "what": "band alignment of amorphous Al₀.₉Sr₀.₁O₁.₄₅ and Si(001), as the mean of 10 stacks", "method": "A stack is periodic, with two abrupt interfaces on Si(001), and has no native oxide, interlayer or hydrogen. No fixed charge is added. The insulator has just enough extra anions to take the electrons of the faces' cut bonds. The insulator was melted and quenched between the faces by the learned potential PET-MAD, with every mass set to 25 u, under restraints that keep the channel whole, its back bonds free of anions, the anions apart and the film unpolarised. Then r²SCAN relaxed it for up to about eight steps at one k-point, with the channel's inner planes held, and lined up the two sides by the potentials at their atoms. The insulator's edges are medians over 6 cells of the glass alone, which PET-MAD quenched and r²SCAN relaxed. They are from PBE0 with 1/ε∞ of exact exchange, in one snapshot of PET-MAD's zero-point and 300 K vibrations. The channel's edges are HSE06's at r²SCAN's lattice, with the valence edge raised as spin–orbit coupling raises r²SCAN's. The code is our DFT code, but for the channel's lattice and spin–orbit shift and the glass's ε∞, which are VASP's. VASP is version 6.6.1, in our patched build r9 for the channel, and our patched build r10 for the permittivity. Stacks and cells of the glass are tested by their structures, with limits of our own, and those that fail are left out of the means. A stack fails if no chain of bonds leads through its insulator, if it holds a molecule of N₂, or if it partly crystallised. A cell of the glass fails for either of the last two reasons, and also counts as partly crystallised if neighbouring cations' bond-order vectors q₆ overlap by over 0.5 on average. One with a bond between two anions is also run in r²SCAN on 2×2×2 k-points, and fails unless it has a gap of at least 0.5 eV there. Any that fail several tests are counted under only one. The method's own check against measurements was made without these tests. PET-MAD gives forces in two ways, as the gradient of its energy and by a quicker direct prediction, which needn't agree with it. The glass alone was quenched with the gradient. The stacks, and the glasses in the method's own check against measurements, were quenched with the direct forces. On average, the middles of the stacks' films are 93% as dense as the glass. The optical permittivity is from r²SCAN in VASP.", "check_against_measurements": {"summary": "This method failed its check, against internal photoemission from one group on 12 channels and photoemission from seven groups on silicon. Between channels, a change in the insulator's conduction edge over the channel's valence edge was 0.68 eV off (root mean square), where 0.5 was allowed and predicting no change gives 0.70. A change of insulator was 0.69 eV off for electrons, against 0.64, and 0.87 for holes, against 0.92. Without silica, both were about twice as far off as predicting no change. Against internal photoemission, the conduction edges of insulators other than silica lay 0.5 eV too low on silicon, on average, and 0.5 eV too high on germanium. Barriers for holes were 0.7 eV too high on average, and Al₂O₃'s and HfO₂'s on silicon 0.9 to 2.3 eV too high. Nine of the alloy channels weren't compared, SiGe among them. The channel's gap, which the barrier for electrons subtracts, is unchecked, as are the density, the permittivity and the bonds.", "properties": {}}, "caveats": ["The potential feels no long-range field, and it sets where the ions near the interface end up, and so the interface's dipole. Melting eight pairs again in r²SCAN moved their mean barriers by up to 0.7 eV, and the standard errors leave that out.", "A stack has a gap if r²SCAN gives it over 0.3 eV at its one k-point. The others are averaged in, and the mean is unsound if they are the majority.", "By our own rule, a cell is partly crystallised if its cations' strongest Bragg peak is over half a perfect crystal's. Glassy ones have 0.15 to 0.4 of it, and some lie between.", "The hybrid's gaps of these glasses can miss those of real films by about 2 eV either way. Silica's is 9.9 eV against a measured 8.9 (Afanas'ev and Stesmans, 2000)."], "why_null": "On silicon, melts by this potential put the conduction edges of Al₂O₃, AlN and ZrO₂ 0.9 to 1.7 eV below those from internal photoemission, so such melts' barriers are left null where the cations are mostly Al or mostly Zr.", "against_photoemission": "This very pair wasn't compared. In the check's Al₂O₃ on Si, the insulator's conduction edge over the channel's valence edge is 1.37 eV below the median of 4 series of measurements (whose values span 0.6 eV), and the barrier for holes is 1.87 eV above the median of 6 series of measurements (whose values span 1.0 eV). This design may miss by another amount.", "percent_of_stacks_with_a_gap": 100.0, "channel_gap_ev": 1.117, "values": {"electron_barrier_ev": null, "hole_barrier_ev": null, "insulator_gap_ev": 7.154, "density_g_cm3": 3.064, "optical_permittivity": 2.66}, "standard_errors_of_sampling": {"electron_barrier_ev": null, "hole_barrier_ev": null, "insulator_gap_ev": 0.063, "density_g_cm3": 0.054, "optical_permittivity": 0.035}, "standard_deviation_between_stacks_ev": 0.365, "with_the_glass_edges_from": {"r2scan": {"electron_barrier_ev": null, "hole_barrier_ev": null}, "hse06": {"electron_barrier_ev": null, "hole_barrier_ev": null}, "dielectric_dependent_pbe0_at_rest": {"electron_barrier_ev": null, "hole_barrier_ev": null}}, "tests_of_the_structures": {"stacks": {"calculated": 10, "passed": 10}, "cells_of_the_glass": {"calculated": 6, "passed": 6}}, "definitions": "The barrier for holes is the channel's valence edge less the insulator's, and that for electrons is the insulator's conduction edge less the channel's. By our own rule, the glass's valence edge passes over one filled level for every 20 anions, which in oxides usually puts it 0.2 to 0.7 eV under the highest, and with nitrogen can put it further. Its conduction edge passes over up to as many empty levels that are spread over fewer than ten atoms.", "run_times": ["r²SCAN and HSE06 on the channel's crystal in our DFT code (8 atoms): 26 s on 16 vCPUs (Intel Xeon).", "melt and quench of the insulator on the channel with PET-MAD, 10 runs (234 atoms): 518 to 1,430 s each on 16 vCPUs (AMD EPYC, Intel Xeon).", "r²SCAN relaxation of the stack in our DFT code, 10 runs (234 atoms): 110 to 267 s each on 16 vCPUs (Intel Xeon).", "melt, quench and vibrations of the glass with PET-MAD, on its energy's gradient, 6 runs (120 atoms): 3,683 to 3,813 s each on 4 vCPUs (AMD EPYC).", "r²SCAN relaxation of the glass in our DFT code, 6 runs (120 atoms): 91 to 469 s each on 16 vCPUs (AMD EPYC, Intel Xeon).", "levels of the glass in our DFT code, once with HSE06 and twice with dielectric-dependent PBE0, 6 runs (120 atoms): 153 to 472 s each on 16 vCPUs (AMD EPYC, Intel Xeon)."]}